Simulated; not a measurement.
{"formula": "Hf3Zr3AuSb2", "space_group": "P-62m", "property": "plasma frequency and Fermi velocity", "method": {"name": "r²SCAN", "program": "The DFT code and BoltzTraP2 26.3.1", "known_error": "In our tests on 28 metals, its plasma frequencies missed the measured ones by 13% in the median and were mostly too high, most of all in the magnets Fe and FeSn, at 1.7 and 2.6 times the measured."}, "notes": ["BoltzTraP2 interpolated the bands from 108 irreducible k-points. The sums over the Fermi surface are at 300 K, without spin–orbit coupling. The plasma frequency is Drude's, unscreened. All electrons are taken to have one mean free path λ, which isn't calculated. Correlations that make electrons heavier are left out."], "values": {"plasma_frequency_eV": 3.02, "rms_fermi_velocity_1e5_m_per_s": 3.74, "resistivity_times_mean_free_path_1e-16_ohm_m2": 20.6, "lowest_plasma_frequency_eV": 1.45, "highest_plasma_frequency_eV": 4.81, "resistivity_times_mean_free_path_along_best_axis_1e-16_ohm_m2": 8.23, "resistivity_times_mean_free_path_along_worst_axis_1e-16_ohm_m2": 83.6}, "structure": {"cell": {"a": 7.747, "c": 3.784}, "sites": [["Hf", "3f", 0.2517, 0, 0], ["Zr", "3g", 0.5934, 0, 0.5], ["Au", "1b", 0, 0, 0.5], ["Sb", "2c", "1/3", "2/3", 0]], "relaxed_in": "r²SCAN", "starting_structure": "a calculated one from the Open Quantum Materials Database"}, "ground_state": {"method": "r²SCAN", "program": "dft", "energy_above_hull_meV_per_atom": 0, "magnetic_order": "none"}, "notes_on_the_results": {"notes": ["The plasma frequency is 1.45 eV in the ab plane and 4.81 along c, with a root mean square of 3.02. On their own k-mesh, these sums have 0.55 states per eV and atom at the Fermi level.", "The resistivity times λ is 83.6 × 10⁻¹⁶ Ω m² in the ab plane and 8.23 along c, with a harmonic mean of 20.6."]}, "run_times": {"this_property": ["r²SCAN single point with band energies (9 atoms, 275 k-points, bands at 49 k-points): 32 s on 4 vCPUs (AMD EPYC).", "r²SCAN single point with band energies, 2 runs (9 atoms, 275 k-points): 13 s (bands at 108 k-points) and 34 s (bands at 320 k-points) on 16 vCPUs (AMD EPYC).", "BoltzTraP2, band interpolation and Boltzmann transport, 2 runs (9 atoms, 7 bands): 3 s (49 irreducible k-points) and 4 s (108 irreducible k-points) on 4 vCPUs (AMD EPYC).", "Together these used 15 vCPU-minutes."]}}